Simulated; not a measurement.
{"formula": "CeAsO3", "space_group": "P2_1/m", "property": "band gap and magnetic moments under pressure", "method": {"name": "r²SCAN+U (U = 1 eV on Ce), from cells of slightly less and more volume with the shape and atoms relaxed, at 0 K", "program": "dft", "known_error": "In our tests of r²SCAN on nine mostly stiff crystals without moments, the gap's dE/d ln V was on average 1.0 eV from the measured one and its dE/dP 7 meV per GPa, though a soft crystal's error per GPa can be many times that, and those tests say nothing of a magnet's slopes."}, "notes": ["The remaining notes are on the crystal's structure and ground state.", "A real form can lie above another if it is made at high pressure or temperature. DFT can also misrank two forms, as r²SCAN puts rutile above anatase, and hcp Co above bcc.", "In our tests on UO₂, CeO₂ and CeF₃, the gap in r²SCAN+U was about 1 to 3 eV too narrow (against the measured gaps in Chen and Kaltsoyannis, J. Phys. Chem. C 126, 11426, 2022; Lukens et al., Chemical Science, 2023; and Itoh et al., Journal of Luminescence, 2009).", "r²SCAN+U can choose the wrong magnetic order, or give one to a crystal that really has none."], "caution": "Some of these results are doubtful; see the notes after them.", "values": {"gap_slope_with_pressure_meV_per_GPa": null, "gap_slope_with_log_volume_eV": null, "least_direct_gap_slope_with_log_volume_eV": null, "log_moment_slope_with_log_volume": 0.07, "hydrostatic_bulk_modulus_GPa": 107}, "structure": {"cell": {"a": 4.413, "b": 5.287, "c": 6.166, "beta": 105.45}, "sites": [["Ce", "2e", 0.1626, 0.25, 0.296], ["As", "2e", 0.4224, 0.25, 0.8544], ["O", "2e", 0.8301, 0.25, 0.88], ["O", "4f", 0.3064, 0.0023, 0.657]], "relaxed_in": "r²SCAN+U (U = 1 eV on Ce)", "starting_structure": "a calculated one from the Materials Project"}, "ground_state": {"method": "r²SCAN+U", "program": "dft", "energy_above_hull_meV_per_atom": 21, "band_gap_eV": 1.8, "magnetic_order": "ferromagnetic", "kind_of_order_is_decided_in_this_method": false}, "notes_on_the_results": {"notes": ["With 2% less and more volume (steps of 0.02 in ln V), and the shape and atoms relaxed, in the same magnetic order, the pressure changes by +2.25 and −2.04 GPa, which is a bulk modulus of 107 GPa. Each 1% of volume changes a by 0.30%, b by 0.37% and c by 0.37%, and the angles too.", "The r²SCAN+U gap changes by −87 meV when squeezed and by +62 meV when stretched. Those make no single slope. The squeezed side alone gives a dE/d ln V of 4.36 eV and the stretched side 3.11, and neither counts as a result.", "The least direct gap changes by −90 meV when squeezed and by +65 meV when stretched. Those make no single slope. The squeezed side alone gives a dE/d ln V of 4.52 eV and the stretched side 3.23, and neither counts as a result.", "The integral of the spin density's size, which is 0.22 μB per atom, changes by −0.14% when squeezed and by +0.15% when stretched, so d ln m/d ln V is 0.07. The net moment doesn't change.", "The remaining notes are on the crystal's structure and ground state.", "Another structure of this formula, one from the Materials Project in space group P2_1/c, lies 14 meV per atom below the crystal.", "The magnetic order is undecided, since the lowest states are too close to rank with confidence.", "The gap depends on the order: in r²SCAN+U and on the same k-points, another state, with opposed spins and no net moment, has a gap that is 0.06 eV wider."]}, "run_times": {"this_property": ["r²SCAN+U relaxation in a fixed cell, 7 runs (10 atoms, 280 k-points, spin-polarised): from 89 s (3 steps) to 4.9 min (7 steps) on 16 vCPUs (Intel Xeon), summing to 23 min.", "r²SCAN+U single point with band energies, 3 runs (10 atoms, 280 k-points, spin-polarised): from 48 s (bands at 73 k-points) to 65 s (bands at 87 k-points) on 16 vCPUs (Intel Xeon), summing to 2.8 min.", "Together these used 6.9 vCPU-hours."]}}